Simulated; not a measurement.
{"formula": "RbPb2VCl8", "space_group": "P2/m", "property": "refractive index and optical absorption", "method": {"name": "r²SCAN+U+rVV10 by independent particles, moved to HSE06's gap, without excitons, local fields, phonons or spin–orbit coupling", "program": "dft", "known_error": "We have no test on magnets, and in our tests on 54 other crystals with direct gaps over 1.2 eV, it missed the refractive index measured below the gap by 3% on average."}, "notes": ["In a magnet one shift for all transitions is crude, and those within an ion's own shell, which colour many such crystals, are missing. If p, d or f levels of Pb form a band edge, spin–orbit coupling mixes them, which can brighten a weak or forbidden transition, though not one that parity forbids, and can shrink the spread between polarisations.", "The onsets share the error of HSE06's gap. In our tests on 44 magnetic insulators of 3d metals, HSE06 missed the measured gap, mostly an edge of absorption, by 0.7 eV on average, and was usually too wide.", "The remaining notes are on the crystal's structure and ground state.", "In our tests on five chlorides and bromides, the gap in r²SCAN with a U was up to 1.5 eV too narrow.", "r²SCAN+U+rVV10 can choose the wrong magnetic order, or give one to a crystal that really has none."], "values": {"refractive_index_at_long_wavelengths": 1.89, "electronic_permittivity": 3.56, "refractive_index_at_589_nm": 1.94, "refractive_index_at_589_nm_by_polarisation": {"at 32° from c": 1.92, "along b": 1.95, "at 33° from a": 1.96}, "birefringence_at_long_wavelengths": 0.041, "birefringence_at_589_nm": 0.043, "abbe_number": 20, "onset_of_direct_absorption_at_1_per_μm_eV": 2.91, "onset_above_band_gap_eV": 0.05, "onset_of_direct_absorption_at_10_per_μm_eV": 4.73, "direct_absorption_at_589_nm_per_μm": 0, "efficiency_of_an_ideal_solar_cell_0.5_μm_thick_by_direct_absorption_percent": 2.9}, "structure": {"cell": {"a": 6.28, "b": 8.686, "c": 6.486, "beta": 91.04}, "sites": [["Rb", "1a", 0, 0, 0], ["Pb", "2l", 0.5, 0.2596, 0.5], ["V", "1b", 0, 0.5, 0], ["Cl", "2m", 0.2576, 0, 0.5995], ["Cl", "2n", 0.2059, 0.5, 0.6882], ["Cl", "4o", 0.2329, 0.305, 0.1369]], "relaxed_in": "r²SCAN+U+rVV10 (U = 1 eV on V)", "starting_structure": "a calculated one from the Alexandria database"}, "ground_state": {"method": "r²SCAN+U+rVV10", "program": "dft", "energy_above_hull_meV_per_atom": 105, "magnetic_order": "antiferromagnetic"}, "notes_on_the_results": {"notes": ["Every transition is moved up by 1.27 eV, which makes the least direct gap 2.86 eV, as in HSE06. That is also its band gap.", "The transition across r²SCAN+U+rVV10's least direct gap is forbidden or nearly so: its Kane energy 2|p|²/m is under 0.01 eV. The first transition at that point whose mean Kane energy is 1 eV or more lies 2.97 eV higher.", "Some polarisation reaches 1 per μm at 2.88 eV, and each has done so by 3.57 eV. But they don't all reach it at once until 3.89 eV.", "Up to 10 eV, the mean ε₂, smoothed by 0.1 eV, has peaks of 0.76 at 4.1 eV and 5.1 at 7.1 eV.", "Sunlight (AM1.5G) offers 2.7 mA/cm² above the band gap of 2.86 eV, of which a film 500 nm thick on a mirror, with no reflection at its front, absorbs 1.2. With only the radiative loss of a perfect absorber with that gap, a film's efficiency would be 2.9%."]}, "run_times": {"this_property": ["HSE06 single point with band energies (24 atoms, 18 k-points, bands at 6 k-points, spin-polarised): 2.1 min on 32 vCPUs (Intel Xeon).", "r²SCAN+U+rVV10 single point with independent-particle optics (24 atoms, 60 k-points, 30-point k-mesh for the optics, 240 bands, k·p interpolation between the k-points, spin-polarised): 2.9 min on 16 vCPUs (Intel Xeon).", "r²SCAN+U+rVV10 single point with independent-particle optics (24 atoms, 60 k-points, 1 k-point for the optics, 55 empty bands, spin-polarised): 91 s on 16 vCPUs (Intel Xeon).", "Together these used 2.3 vCPU-hours."]}}